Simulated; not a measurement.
{"step": "SiH2Cl2* → SiH2Cl* + Cl*", "covered_by": "CH2CHCH2*, 2 in the cell, or 1.7 a nm²", "face": "NiSi(111)", "about": "Part of a network of reactions for the thermal atomic layer deposition of NiSi on itself. The slab was cut from the crystal at rev-vdW-DF2's lattice (a = 5.156, b = 3.364, c = 5.600 Å), and is 8.2 Å thick, with its lowest 57% of atoms held and Ni and Si outermost. In rev-vdW-DF2 it had the lowest surface energy, by only 1 to 3%, of 39 endings of 9 low-index faces that aren't polar, each in its smallest cell, at chemical potentials midway between those of the film's equilibria with its two neighbouring solids. In rev-vdW-DF2's tests of this slab with Cl, CO and an adatom, a finer k-mesh than the energies' moved an energy of adsorption by up to 0.01 eV (0.8%), a wider cell (where the site was the same) by 0.009 eV (0.7%), and more held layers by 0.03 eV (2.3%), where the percentages are of those energies' mean size.", "method": "Plane-wave PAW DFT in our DFT code. rev-vdW-DF2 made the structures and vibrations, from starts that learned potentials proposed, and r²SCAN+rVV10, optB88-vdW and RPBE are single points on those structures. optB88-vdW is close kin to rev-vdW-DF2, so their agreement shows little. RPBE has no dispersion, so it binds large fragments too weakly, to the slab and to each other. A star marks what is adsorbed. Energies are electronic, with no zero-point energy unless they say so. PET-MAD ran with D3 dispersion. The slab is Ni42Si48, with its lowest 51 atoms held, in a cell of 1.16 nm² by 25 Å, with a dipole correction. Its k-mesh is 2×2 shifted for structures and 3×3 shifted for energies, which are extrapolated from a Gaussian smearing of 0.2 eV. Each energy had a search for lower electronic states. rev-vdW-DF2's also tested for a magnet, and the other methods have spin only where it found one. In a bond or a structure the slab's atoms are marked (s) and the layer's (l), and z is from the slab's highest atom under the layer alone. Atoms count as bonded within 1.22 times the sum of their covalent radii plus 0.1 Å, and hollows of different stacking aren't told apart. Wavenumbers are with the slab held still, so by the reduced mass the stretch of a bond to one of its atoms is too low, by up to about half where that atom is much the lighter. The layer is held still too, so the stretch of a heavy atom's bond to one of its light atoms can be several times too low. The layer's copies are spectators, and whatever the equation names is added to them. Every structure has that same count, which stay whole on the slab but are arranged anew, and its energy is taken against the layer alone, as its own search arranged it, which needn't be the lowest way. What is added can squeeze the spectators into the rest of a small cell, which can cost more than on a wide face at this coverage. Only a metal atom that is added, bare or in a complex, may bond to spectators, and not if one of its ligands is their like. Any other bond to one counts as another species, and so as another step. Whether such a layer would form, or last at a process's temperature, isn't tested here. Each reactant and product is at its lowest found, in a cell of its own with the whole layer. But SiH2Cl2* was sought by landing the free molecule, so a lower form may lie behind a barrier. A path may pass through such a form, and the values still count from the given one.", "the_layer_alone_in_rev-vdW-DF2": {"copies_by_their_bonds": {"C to 1 Si (×3)": 2}}, "search": "The learned potential PET-MAD began 18 scans and 40 guesses with the bonds half made, tried tops in 80 further arrangements of the spectators, and refined the lowest. DFT tried 2 of its lowest paths, and a lower one may exist. Moves between sites, of the spectators too, are taken to be faster than the step.", "known_errors": ["Against 15 barriers of small molecules on Ru, Rh, Ir and NiAl, derived from measurements (three are those of functionals that match molecular beams, one of them RPBE), the mean absolute error was 0.41 eV (46% of the mean size) in rev-vdW-DF2, 0.50 (55%) in r²SCAN+rVV10, 0.35 (39%) in optB88-vdW and 0.16 (18%) in RPBE. On average rev-vdW-DF2 put the 7 from the gas 0.56 eV (77%) too low, the 5 splittings on the surface 0.29 eV (31%) too low and the 3 recombinations 0.28 eV (22%) too high. In rev-vdW-DF2, 29 differences between them of over 0.2 eV (0.87 on average) were 58% off, and 86% had the right sign. So rev-vdW-DF2 missed our pass mark (0.2 eV and 25%, with differences under 50% off and 85% right in sign). RPBE met it. Trends between faces are barely tested. No measured case had a halogen, a precursor or a large ligand, or was on Mo or a silicide.", "That check is of clean faces. Among spectators only two values were checked, water's binding among O on Ru and CO's barrier to burning among O on Rh (with 0.44 of a layer, against the measured 0.5), and the mean absolute error was 0.18 eV (20% of the mean size) in rev-vdW-DF2, 0.33 (37%) in r²SCAN+rVV10, 0.18 (21%) in optB88-vdW and 0.27 (30%) in RPBE. These are too few for a pass.", "A lower arrangement may exist. A fragment that is no step's reactant has seldom had such a start.", "Of 161 random states and tops on covered faces, a search twice as long from another seed found one lower by over 0.1 eV for 29 (18%), by 1.12 eV at most, and only a higher one for 25. It found one for 1 of the 2 that had none.", "In 14 random cases with no spin in the narrower cells, VASP's r²SCAN+rVV10 gave the saddles' heights over their two ends within 0.008 eV of this program's on average (1.0% of their mean size), and 0.04 eV at worst."], "outcome": "The top is a saddle that was converged on DFT's forces, with a negative curvature along its mode. DFT relaxations from its two sides gave the structures before and after it. Those could stop at 0.05 eV/Å, so either may be a shelf and no true minimum. The saddle's mode hardly changes the reacting Si–Cl distance, so it's mainly another motion, such as a turn, a slide or an approach to the slab.", "top_above_the_reactants_eV": {"covered": {"rev-vdW-DF2": 0.06, "r²SCAN+rVV10": 0.0, "optB88-vdW": 0.17, "RPBE": 0.38, "range": "0.38 eV, 249% of their mean size (0.17 eV without RPBE)"}, "clean": {"rev-vdW-DF2": 0.32, "r²SCAN+rVV10": 0.27, "optB88-vdW": 0.41, "RPBE": 0.51}}, "top_above_the_free_molecule_eV": {"covered": {"rev-vdW-DF2": -0.36, "r²SCAN+rVV10": -0.44, "optB88-vdW": -0.36, "RPBE": 0.59, "range": "1.03 eV, 235% of their mean size (0.08 eV without RPBE)", "signs": "differ, but only by RPBE's"}, "clean": {"rev-vdW-DF2": -0.08, "r²SCAN+rVV10": -0.15, "optB88-vdW": -0.08, "RPBE": 0.72}}, "top_above_the_products_eV": {"covered": {"rev-vdW-DF2": 1.47, "r²SCAN+rVV10": 1.58, "optB88-vdW": 1.55, "RPBE": 1.62, "range": "0.15 eV, 10% of their mean size (0.11 eV without RPBE)"}, "clean": {"rev-vdW-DF2": 1.65, "r²SCAN+rVV10": 1.78, "optB88-vdW": 1.71, "RPBE": 1.72}}, "reaction_energy_eV": {"covered": {"rev-vdW-DF2": -1.41, "r²SCAN+rVV10": -1.58, "optB88-vdW": -1.38, "RPBE": -1.23, "range": "0.35 eV, 25% of their mean size (0.20 eV without RPBE)", "signs": "agree"}, "clean": {"rev-vdW-DF2": -1.33, "r²SCAN+rVV10": -1.51, "optB88-vdW": -1.31, "RPBE": -1.21}}, "rise_of_the_top_from_the_clean_face_eV": {"rev-vdW-DF2": -0.28, "r²SCAN+rVV10": -0.29, "optB88-vdW": -0.28, "RPBE": -0.13, "range": "0.16 eV, 65% of their mean size (0.01 eV without RPBE)", "signs": "agree"}, "rates": {"about": "By transition-state theory, at kT/h over the highest in free energy of the top and the two sides, with no tunnelling, diffusion or count of equivalent paths. Where two fragments meet, a constant is per site, and is to be multiplied by both coverages. The adsorbate's atoms vibrate harmonically on a rigid slab, with imaginary modes and those under 50 cm⁻¹ raised to that, which understates the entropy of what is loosely bound. They leave out the layer's own vibrations and the entropy of its arrangements.", "°C": [200, 300, 400], "forward": {"rev-vdW-DF2_zero_point_change_to_the_top_eV": -0.01, "rev-vdW-DF2_prefactor_over_the_top_at_300_°C_per_s": "2.9e+11", "log10_rate_constant_per_s": {"rev-vdW-DF2": [11.0, 11.1, 11.1], "r²SCAN+rVV10": [11.6, 11.6, 11.6], "optB88-vdW": [9.8, 10.1, 10.3], "RPBE": [7.6, 8.2, 8.7], "range": [4.0, 3.4, 2.9], "range_without_RPBE": [1.8, 1.5, 1.3]}}, "backward": {"rev-vdW-DF2_zero_point_change_to_the_top_eV": 0.01, "rev-vdW-DF2_prefactor_over_the_top_at_300_°C_per_s": "1.3e+12", "log10_rate_constant_per_s": {"rev-vdW-DF2": [-3.6, -0.8, 1.1], "r²SCAN+rVV10": [-4.8, -1.9, 0.2], "optB88-vdW": [-4.5, -1.6, 0.4], "RPBE": [-5.2, -2.2, 0.0], "range": [1.6, 1.4, 1.1], "range_without_RPBE": [1.2, 1.1, 0.9]}}, "from_the_gas": {"about": "Of an ideal gas that is trapped at every collision, and then either leaves or takes this step, on 15 sites a nm². It assumes a free way to where the path begins, which may be a ready hole in the layer, so the real chance may be orders of magnitude lower.", "collisions_per_site_and_s_at_10_Pa": [8000.0, 7300.0, 6700.0], "log10_chance_per_collision_if_the_way_in_is_free": {"rev-vdW-DF2": [-0.8, -1.3, -1.6], "r²SCAN+rVV10": [-0.3, -0.7, -1.0], "optB88-vdW": [-0.8, -1.2, -1.6], "RPBE": [-10.9, -9.6, -8.7], "range": [10.6, 8.9, 7.7], "range_without_RPBE": [0.5, 0.6, 0.6]}}}, "in_rev-vdW-DF2": {"apart": {"SiH2Cl2*": "it lies clear of the slab", "Cl*": "Cl to 1 Si", "SiH2Cl*": "Si to 1 Si"}, "along_the_path": {"before": {"eV_against_the_top_on_the_structures_mesh": -0.03, "parting_Si2–Cl5_Å": 2.06, "bonded": "no bond to the slab"}, "top": {"eV_against_the_top_on_the_structures_mesh": 0.0, "parting_Si2–Cl5_Å": 2.08, "bonded": "Si to 1 Ni; H to 1 Ni"}, "after": {"eV_against_the_top_on_the_structures_mesh": -0.94, "parting_Si2–Cl5_Å": 3.67, "bonded": "Si to 1 Ni and 1 Si; H to 1 Ni; Cl to 1 Si"}}, "at_the_top": {"bonds_to_the_slab_Å": {"Si2–Ni(s)": [2.65], "H3–Ni(s)": [1.63]}, "own_bonds_Å": {"Cl1–Si2": 2.1, "Si2–H3": 1.56, "Si2–H4": 1.48, "Si2–Cl5": 2.08}, "bader_charge_e": -0.1, "bader_charges_e": {"Cl1": -0.73, "Si2": 2.58, "H3": -0.58, "H4": -0.62, "Cl5": -0.74}, "work_function_eV": {"the_layer_alone": 4.2, "with_it": 4.5}, "wavenumbers_cm-1": "33i 43 51 62 111 177 217 411 453 496 681 739 1363 1658 2202", "to_the_nearest_spectators_Å": ["Si2–H(l) 2.94", "Cl5–H(l) 2.97"], "structure_Å": "Cl1 0.00 0.00 4.14; Si2 0.74 -0.66 2.28; H3 -0.13 0.32 1.44; H4 0.48 -2.12 2.29; Cl5 2.77 -0.27 2.45; Ni(s) 0.04 0.06 -0.16; H(l) -2.18 -0.39 2.32; H(l) 3.11 2.62 1.83"}}, "notes": ["On the clean face, the saddle's mode hardly changes the reacting Si–Cl distance, so it's mainly another motion, such as a turn, a slide or an approach to the slab.", "In RPBE the reactant lies above the free molecule at this structure, so barriers and rates from that state mean little there."], "doubts": ["The barrier to getting through the layer from the gas has no estimate here, and may be what limits this step."], "run_times": ["a search for a fragment's layers with the learned potential PET-MAD (154 atoms): 4,420 s on 16 vCPUs (AMD EPYC).", "anneals by molecular dynamics, and relaxations with a learned potential, and not DFT (106 atoms): 54 s on one shared H100.", "relaxations with a learned potential, and not DFT (106 atoms): 1 s on one shared H100.", "rev-vdW-DF2 relaxation of a slab in our DFT code, 3 runs (106 atoms): 58 to 127 s each on 16 vCPUs (AMD EPYC).", "rev-vdW-DF2 single point on a slab in our DFT code, with a search for lower electronic states, 4 runs (106 to 111 atoms): 37 to 438 s each on 16 vCPUs (AMD EPYC, Intel Xeon).", "a search for a fragment's poses with the learned potential PET-MAD (95 atoms): 630 s on 16 vCPUs (AMD EPYC).", "a search for a step's saddles with the learned potential PET-MAD, 2 runs (95 to 111 atoms): 1,776 to 2,661 s each on 16 vCPUs (AMD EPYC, Intel Xeon).", "a search for a fragment's poses among spectators with the learned potential PET-MAD (111 atoms): 265 s on 16 vCPUs (Intel Xeon).", "rev-vdW-DF2 search for a saddle and its ends in our DFT code, with the learned potential PET-MAD choosing the steps (111 atoms): 866 s on 16 vCPUs (Intel Xeon).", "r²SCAN+rVV10 single point on a slab in our DFT code, with a search for lower electronic states, 2 runs (106 to 111 atoms): 139 to 218 s each on 16 vCPUs (AMD EPYC, Intel Xeon).", "optB88-vdW single point on a slab in our DFT code, with a search for lower electronic states, 2 runs (106 to 111 atoms): 47 to 78 s each on 16 vCPUs (AMD EPYC).", "RPBE single point on a slab in our DFT code, with a search for lower electronic states, 2 runs (106 to 111 atoms): 63 to 137 s each on 16 vCPUs (AMD EPYC, Intel Xeon).", "rev-vdW-DF2 force constants of an adsorbate by finite differences in our DFT code (111 atoms): 1,912 s on 16 vCPUs (Intel Xeon)."]}